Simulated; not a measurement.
{"material": "amorphous SiO₂/largely crystalline HfO₂ with an oxide layer of 50% Li and 50% Ti", "family": "dipole layers between amorphous silica and largely crystalline hafnia", "design": {"dopant": "Li", "codopant": "Ti", "share": 50}, "added_cations_1e14_per_cm2": {"Li": 3.63, "Ti": 3.63}, "method": "Learned potentials made this structure. NEP89 quenched the two films, and PET-MAD relaxed them, and then, with every mass set to 25 u, melted the middle of the stack at 5000 K, held it at 3200 K for 4.5 ps, cooled it to 1400 K in 9 ps and then to 100 K, and relaxed it. r²SCAN at 500 eV (PAW, Γ point, dipole correction) then relaxed it for up to 12 steps, towards 0.12 eV/Å. Atoms tagged 0 stayed where the potentials put them, and those tagged 2 moved as one body. The undoped stacks' and crystalline oxides' values were calculated beforehand in the DFT code, with the same PAW files. A threshold shift is the vacuum step of a blank, which is the same stack with a layer of HfO₂, less this stack's.", "check_against_measurements": "This method missed its check: for six elements, differences between mean shifts were 0.32 V off, where 0.25 was allowed and predicting no change gives 0.44. That supports a large change's direction, and not its size. The other quantities are unchecked. No measured shift was compared for Li. Measured with Ti alone, in other stacks: about +0.25 V for 1 nm of its oxide (Maeng et al., Applied Physics Letters 96, 082905, 2010).", "limits": "There is no silicon channel, gate metal or fixed charge, and the layer was put at the interface by hand. The potentials have no explicit long-range electrostatics. PET-MAD's energies favour large dipoles more than r²SCAN's do, so it probably exaggerates differences between layers. The slab's free faces can set its gap. The melt's height is fixed by an assumed volume for each oxide, which the added thickness mostly repeats.", "note": "This is one small glass. Its step scatters from glass to glass by 0.6 to 1.2 V, depending on the layer, so only the mean of many is a prediction. A state's shares are as the DFT code divides it among the atoms, and another division would give other shares.", "zero_of_the_shifts": "The blank only adds HfO₂ to HfO₂, which should shift nothing, yet its vacuum step lies 0.26 ± 0.05 V from that of the stack with no layer, for an unknown cause. So the zero of these shifts is unsure by about that much, and those from the blank were mostly more negative than the measured ones.", "threshold_shift_of_all_cells_V": {"mean": -0.652, "standard_error": 0.075, "cells": 128, "mean_from_the_stack_with_no_layer": -0.387}, "r2SCAN": {"vacuum_step_hafnia_less_silica_eV": -0.618, "slab_gap_eV": 2.914, "highest_filled_state_shares": {"O": 0.95, "Si": 0.0, "Hf": 0.05, "Li": 0.0, "Ti": 0.0}, "lowest_empty_state_shares": {"O": 0.19, "Si": 0.01, "Hf": 0.03, "Li": 0.01, "Ti": 0.77}, "threshold_shift_V": -0.298, "largest_force_left_eV_per_angstrom": 0.093, "dopants": {"Li": {"effective_coordination_number": 3.03, "oxygen_bond_angstrom": 1.956, "share_of_its_oxygens_on_Si": 0.38, "share_of_its_oxygens_on_Hf": 0.85}, "Ti": {"effective_coordination_number": 4.41, "oxygen_bond_angstrom": 1.891, "share_of_its_oxygens_on_Si": 0.21, "share_of_its_oxygens_on_Hf": 0.84}}, "Si_O_Si_bridges": 41, "oxygens_on_one_Si": 14, "O_O_bonds": 0}, "structure_from_the_learned_potentials": {"cell_angstrom": [10.5, 10.5, 29.0], "elements": "O O O O O O O O O O Si O O Si O Si O Si Si Si O O Si O Si Si O O O O O O O O O Si Si Si Si O O O O Si Si Si Si O O O O O O Si O Si Si Si O Si Si O O O Si O O O O O O O O O Hf O O Hf O O O O Hf Hf O Hf Hf O O O O O O O Hf Hf Hf O O O Hf O O O O Hf O O O O O Hf Hf O O O O Hf O O O Hf Hf O O Hf Hf O O O Hf O Hf O O Hf Hf O Hf O Hf O O O Li Ti Li O Ti O O O Li O Ti O O O Li O Ti O", "tags": "111111010110011001101100110001111110100000001100101011010100010101000000212212122222111121121111122112211112221212222211212122112222211111212211111111111111111111", "positions_angstrom": [[10.422, 4.733, 13.969], [1.609, 8.098, 14.027], [9.559, 9.754, 11.25], [1.114, 0.806, 10.695], [9.86, 5.417, 11.556], [8.218, 3.827, 12.82], [4.453, 9.65, 7.174], [1.867, 3.037, 14.982], [8.537, 1.467, 6.726], [8.442, 7.345, 10.764], [3.669, 4.542, 11.872], [7.376, 3.233, 5.413], [0.946, 4.693, 7.415], [4.145, 0.916, 16.371], [5.593, 10.45, 10.87], [6.876, 3.673, 9.336], [5.668, 2.308, 6.938], [5.736, 9.173, 11.831], [1.359, 2.471, 10.869], [7.638, 4.477, 6.454], [7.535, 4.781, 10.333], [6.955, 2.123, 9.883], [7.037, 1.801, 6.198], [3.736, 7.984, 9.233], [1.437, 1.718, 15.801], [10.435, 10.337, 10.002], [4.227, 7.091, 6.827], [0.634, 2.072, 7.006], [2.06, 8.692, 7.308], [5.362, 7.743, 11.173], [5.062, 3.909, 12.397], [3.925, 5.596, 10.608], [7.262, 9.108, 12.305], [0.091, 2.948, 11.796], [10.084, 8.337, 15.773], [10.15, 5.696, 7.438], [8.676, 8.533, 11.842], [1.544, 3.213, 7.744], [5.978, 0.838, 9.585], [6.539, 0.26, 5.821], [0.088, 8.867, 9.14], [5.784, 6.479, 8.803], [7.687, 3.846, 7.952], [4.573, 2.698, 8.064], [4.954, 9.239, 14.797], [4.691, 6.88, 9.971], [0.469, 8.68, 7.558], [9.09, 5.178, 6.313], [4.882, 9.359, 13.192], [5.279, 3.87, 8.978], [2.417, 7.985, 16.468], [10.352, 9.984, 6.782], [2.656, 3.267, 11.528], [8.762, 8.447, 14.798], [9.738, 0.863, 8.913], [9.783, 4.127, 12.6], [5.798, 6.813, 7.196], [8.809, 5.814, 10.367], [4.536, 1.378, 9.02], [9.944, 0.983, 7.312], [3.575, 8.362, 7.644], [7.783, 2.717, 15.277], [6.461, 5.6, 6.367], [3.743, 10.194, 15.337], [6.073, 9.755, 7.037], [2.736, 1.561, 16.811], [9.519, 5.755, 8.931], [6.605, 8.215, 6.885], [3.15, 3.108, 7.403], [6.627, 10.364, 8.453], [1.504, 2.949, 9.331], [10.481, 7.232, 7.041], [4.678, 1.277, 21.77], [9.779, 5.766, 16.694], [1.176, 7.998, 23.16], [1.173, 9.252, 21.576], [6.502, 1.42, 13.541], [6.424, 5.414, 22.059], [0.397, 2.288, 19.215], [1.178, 6.527, 21.772], [6.424, 4.039, 23.53], [8.172, 9.254, 21.577], [9.925, 5.415, 22.06], [4.677, 2.746, 23.161], [2.899, 8.035, 19.186], [4.546, 4.467, 19.357], [9.711, 0.993, 18.194], [10.12, 4.938, 19.977], [8.175, 6.53, 21.769], [4.703, 0.242, 17.74], [0.084, 2.285, 16.562], [1.178, 4.001, 21.58], [8.566, 9.205, 18.036], [6.209, 0.109, 19.789], [1.358, 9.346, 19.346], [4.447, 1.263, 19.488], [0.511, 4.373, 15.956], [2.927, 1.599, 23.587], [2.925, 4.04, 23.538], [7.701, 7.475, 15.571], [8.239, 4.767, 19.343], [9.92, 1.6, 23.587], [2.927, 6.85, 23.587], [6.332, 5.218, 20.0], [4.325, 5.662, 17.675], [2.385, 6.497, 18.011], [8.549, 10.047, 14.609], [6.425, 9.29, 23.535], [8.176, 1.282, 21.761], [4.675, 6.529, 21.768], [2.858, 0.142, 19.947], [9.923, 0.164, 22.06], [6.915, 2.957, 17.085], [6.424, 6.848, 23.586], [9.925, 6.85, 23.586], [4.681, 9.253, 21.575], [4.672, 4.002, 21.578], [2.925, 0.164, 22.06], [0.518, 7.567, 18.495], [8.424, 2.931, 18.463], [1.174, 1.277, 21.776], [6.649, 9.741, 17.925], [4.677, 7.998, 23.159], [10.042, 10.387, 19.902], [2.926, 9.291, 23.528], [8.175, 2.748, 23.156], [6.106, 6.383, 16.489], [5.498, 2.815, 18.585], [8.175, 4.006, 21.574], [6.43, 1.597, 23.584], [8.174, 7.999, 23.161], [9.924, 4.042, 23.531], [6.428, 0.162, 22.059], [3.168, 2.891, 19.599], [0.764, 10.229, 17.587], [6.509, 3.464, 13.711], [2.963, 6.802, 14.559], [2.829, 5.425, 19.904], [1.175, 2.75, 23.164], [1.382, 4.589, 17.921], [2.926, 5.412, 22.064], [9.92, 9.291, 23.532], [5.755, 4.777, 15.146], [5.918, 7.924, 17.81], [3.583, 3.837, 15.419], [1.278, 9.125, 15.608], [8.66, 8.559, 19.906], [2.204, 5.527, 15.809], [7.319, 0.846, 14.998], [4.784, 7.629, 15.101], [1.153, 0.357, 14.989], [7.118, 4.946, 17.476], [4.534, 8.089, 20.026], [5.23, 2.021, 15.883], [1.251, 3.75, 19.586], [9.243, 7.912, 13.276], [3.067, 5.518, 13.053], [8.432, 6.759, 18.892], [0.138, 6.595, 13.219], [6.198, 9.842, 15.646], [9.443, 7.354, 17.561], [7.664, 0.948, 17.105]]}, "structure_after_r2SCAN": {"cell_angstrom": [10.5, 10.5, 29.0], "elements": "O O O O O O O O O O Si O O Si O Si O Si Si Si O O Si O Si Si O O O O O O O O O Si Si Si Si O O O O Si Si Si Si O O O O O O Si O Si Si Si O Si Si O O O Si O O O O O O O O O Hf O O Hf O O O O Hf Hf O Hf Hf O O O O O O O Hf Hf Hf O O O Hf O O O O Hf O O O O O Hf Hf O O O O Hf O O O Hf Hf O O Hf Hf O O O Hf O Hf O O Hf Hf O Hf O Hf O O O Li Ti Li O Ti O O O Li O Ti O O O Li O Ti O", "tags": "111111010110011001101100110001111110100000001100101011010100010101000000212212122222111121121111122112211112221212222211212122112222211111212211111111111111111111", "positions_angstrom": [[10.49, 4.671, 13.887], [1.698, 7.729, 13.882], [9.575, 9.736, 11.244], [1.18, 0.723, 10.626], [9.896, 5.356, 11.497], [8.357, 3.632, 12.687], [4.453, 9.65, 7.174], [1.632, 2.638, 14.547], [8.537, 1.467, 6.726], [8.449, 7.328, 10.692], [3.837, 4.331, 11.72], [7.376, 3.233, 5.413], [0.946, 4.693, 7.415], [4.217, 0.574, 16.152], [5.59, 10.397, 10.828], [6.876, 3.673, 9.336], [5.668, 2.308, 6.938], [5.768, 9.108, 11.763], [1.464, 2.365, 10.825], [7.638, 4.477, 6.454], [7.53, 4.777, 10.331], [6.96, 2.118, 9.87], [7.037, 1.801, 6.198], [3.736, 7.984, 9.233], [1.445, 1.334, 15.463], [10.438, 10.318, 9.99], [4.227, 7.091, 6.827], [0.634, 2.072, 7.006], [2.06, 8.692, 7.308], [5.417, 7.669, 11.125], [5.271, 3.708, 12.105], [3.924, 5.552, 10.586], [7.288, 9.058, 12.254], [0.246, 2.895, 11.757], [10.204, 7.946, 15.606], [10.15, 5.696, 7.438], [8.701, 8.484, 11.792], [1.544, 3.213, 7.744], [5.978, 0.838, 9.585], [6.539, 0.26, 5.821], [0.088, 8.867, 9.14], [5.784, 6.479, 8.803], [7.687, 3.846, 7.952], [4.573, 2.698, 8.064], [4.99, 8.882, 14.655], [4.68, 6.85, 9.952], [0.469, 8.68, 7.558], [9.09, 5.178, 6.313], [4.871, 9.208, 13.091], [5.279, 3.87, 8.978], [2.548, 7.543, 16.298], [10.352, 9.984, 6.782], [2.851, 3.036, 11.405], [8.844, 8.179, 14.714], [9.738, 0.863, 8.913], [9.892, 4.051, 12.519], [5.798, 6.813, 7.196], [8.814, 5.788, 10.36], [4.536, 1.378, 9.02], [9.944, 0.983, 7.312], [3.575, 8.362, 7.644], [7.867, 2.388, 15.079], [6.461, 5.6, 6.367], [3.756, 9.767, 15.252], [6.073, 9.755, 7.037], [2.824, 1.344, 16.384], [9.519, 5.755, 8.931], [6.605, 8.215, 6.885], [3.15, 3.108, 7.403], [6.627, 10.364, 8.453], [1.504, 2.949, 9.331], [10.481, 7.232, 7.041], [4.8, 0.762, 21.529], [9.736, 5.282, 16.617], [1.298, 7.483, 22.918], [1.295, 8.737, 21.335], [6.616, 1.167, 13.288], [6.546, 4.899, 21.818], [0.495, 1.795, 18.984], [1.3, 6.012, 21.531], [6.546, 3.524, 23.288], [8.294, 8.739, 21.336], [10.047, 4.9, 21.818], [4.799, 2.232, 22.92], [2.989, 7.553, 19.003], [4.67, 4.04, 19.11], [9.792, 0.546, 17.936], [10.249, 4.483, 19.738], [8.297, 6.014, 21.528], [4.728, -0.105, 17.536], [0.14, 1.817, 16.349], [1.301, 3.486, 21.338], [8.662, 8.868, 17.765], [6.318, -0.338, 19.544], [1.48, 8.879, 19.136], [4.553, 0.844, 19.305], [0.514, 3.975, 15.812], [3.049, 1.084, 23.346], [3.047, 3.525, 23.297], [7.821, 7.158, 15.471], [8.377, 4.407, 19.097], [10.043, 1.085, 23.346], [3.049, 6.335, 23.346], [6.451, 4.742, 19.764], [4.424, 5.272, 17.454], [2.456, 6.027, 17.84], [8.636, 9.777, 14.582], [6.547, 8.775, 23.294], [8.298, 0.767, 21.52], [4.798, 6.014, 21.527], [2.981, -0.327, 19.701], [10.045, -0.351, 21.819], [7.026, 2.576, 16.906], [6.546, 6.333, 23.345], [10.047, 6.335, 23.344], [4.804, 8.738, 21.333], [4.795, 3.487, 21.337], [3.047, -0.351, 21.818], [0.609, 7.134, 18.238], [8.556, 2.565, 18.229], [1.296, 0.762, 21.535], [6.729, 9.369, 17.671], [4.799, 7.483, 22.918], [10.158, 9.891, 19.639], [3.048, 8.776, 23.287], [8.297, 2.233, 22.914], [6.174, 5.998, 16.317], [5.584, 2.385, 18.356], [8.298, 3.491, 21.332], [6.552, 1.082, 23.343], [8.297, 7.484, 22.919], [10.046, 3.527, 23.29], [6.55, -0.353, 21.818], [3.257, 2.443, 19.347], [0.933, 9.768, 17.315], [6.649, 3.211, 13.5], [3.009, 6.468, 14.485], [2.924, 4.941, 19.661], [1.297, 2.235, 22.922], [1.435, 4.124, 17.704], [3.048, 4.897, 21.823], [10.042, 8.776, 23.291], [5.918, 4.492, 14.902], [5.97, 7.561, 17.645], [3.157, 3.628, 14.47], [1.384, 8.787, 15.539], [8.777, 8.253, 19.626], [2.212, 5.09, 15.62], [7.321, 0.558, 14.79], [4.875, 7.267, 14.878], [1.219, -0.072, 14.721], [7.185, 4.571, 17.282], [4.725, 7.75, 19.619], [5.43, 1.53, 15.643], [1.369, 3.25, 19.36], [9.266, 7.748, 13.156], [3.242, 5.07, 13.053], [8.508, 6.436, 18.734], [0.235, 6.526, 13.148], [6.259, 9.47, 15.454], [9.49, 6.943, 17.353], [7.745, 0.595, 16.922]]}, "run_times": ["melt and quench of 2 cells with the learned potential PET-MAD, 64 runs (162 atoms): 2,114 to 5,623 s each on 4 vCPUs (AMD EPYC, Intel Xeon).", "r²SCAN relaxation, 128 runs (162 atoms): 72 to 1,006 s each on 16 vCPUs (AMD EPYC, Intel Xeon).", "HSE06 single point, 4 runs (162 atoms): 407 to 1,090 s each on 16 vCPUs (AMD EPYC, Intel Xeon)."]}